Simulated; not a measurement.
{"formula": "BiCrO3", "space_group": "C2/c", "property": "Raman spectrum", "method": {"name": "harmonic modes at Γ, from force constants by displacements in r²SCAN+U, and Raman tensors by perturbation theory in PBEsol, with Placzek's formula for a powder's areas at 532 nm and 300 K, off resonance", "program": "The DFT code, with our own scripts for the modes, their symmetries and their areas", "known_error": "In our tests on 11 magnets with a gap, ten of them with a U, half of 62 measured Raman lines were met within 1.2%, and nine in ten within 3.8%."}, "notes": ["Strongest means of largest area. Widths aren't calculated, and a narrow line may stand taller.", "At third order the DFT code takes a magnet only in a GGA without a U, whose gap is usually far too narrow, and the response may then be several times too large. So the lines' areas, the permittivity and any longitudinal frequency are unsettled, and nothing that rests on them counts as a value.", "Only a few kinds of bond are examined in naming a mode's motion, so it may also stretch others.", "Scattering by magnons is left out.", "The vibrations are calculated without spin–orbit coupling, which can shift them with such heavy atoms.", "The remaining notes are on the crystal's structure and ground state.", "The measured crystal that matches it was made under high pressure, and may be only metastable at normal pressure.", "In our tests on oxides, the gap in r²SCAN with a U missed measured ones by 0.5 eV on average, and was about as often too wide as too narrow.", "With spin–orbit coupling a gap in r²SCAN+U is usually too narrow, so it needn't be nearer the real one than the gap without.", "r²SCAN+U can choose the wrong magnetic order, or give one to a crystal that really has none."], "caution": "Some of these results are doubtful; see the notes after them.", "structure": {"cell": {"a": 9.49, "b": 5.506, "c": 9.626, "beta": 108.71}, "sites": [["Bi", "8f", 0.1333, 0.2098, 0.6308], ["Cr", "4c", 0.25, 0.25, 0], ["Cr", "4e", 0, 0.2391, 0.25], ["O", "8f", 0.0861, 0.1968, 0.0863], ["O", "8f", 0.1449, 0.0238, 0.8419], ["O", "8f", 0.1543, 0.4718, 0.3668]], "relaxed_in": "r²SCAN+U (U = 1 eV on Cr)", "starting_structure": "a measured one from the Crystallography Open Database"}, "values": {"lines_allowed_by_symmetry": 27, "strongest_line_cm-1": null, "strongest_line_percent_of_area": null, "strongest_line_efficiency_1e-9_per_cm_per_sr": null, "total_efficiency_1e-9_per_cm_per_sr": null, "lines": [{"frequency_cm-1": 58, "symmetry": "Ag", "area_percent_of_strongest": null, "kinetic_energy_and_motion": "Bi 81%"}, {"frequency_cm-1": 66, "symmetry": "Bg", "area_percent_of_strongest": null, "kinetic_energy_and_motion": "Bi 80%, O 18%"}, {"frequency_cm-1": 98, "symmetry": "Bg", "area_percent_of_strongest": null, "kinetic_energy_and_motion": "Bi 89%"}, {"frequency_cm-1": 101, "symmetry": "Ag", "area_percent_of_strongest": null, "kinetic_energy_and_motion": "Bi 97%"}, {"frequency_cm-1": 104, "symmetry": "Bg", "area_percent_of_strongest": null, "kinetic_energy_and_motion": "Bi 97%"}, {"frequency_cm-1": 107, "symmetry": "Ag", "area_percent_of_strongest": null, "kinetic_energy_and_motion": "Bi 96%"}, {"frequency_cm-1": 127, "symmetry": "Bg", "area_percent_of_strongest": null, "kinetic_energy_and_motion": "O 79%"}, {"frequency_cm-1": 189, "symmetry": "Ag", "area_percent_of_strongest": null, "kinetic_energy_and_motion": "O 70%, Bi 18%"}, {"frequency_cm-1": 247, "symmetry": "Bg", "area_percent_of_strongest": null, "kinetic_energy_and_motion": "O 65%, Cr 29%"}, {"frequency_cm-1": 276, "symmetry": "Bg", "area_percent_of_strongest": null, "kinetic_energy_and_motion": "Cr 64%, O 35%"}, {"frequency_cm-1": 282, "symmetry": "Ag", "area_percent_of_strongest": null, "kinetic_energy_and_motion": "O 83%, Cr 16%"}, {"frequency_cm-1": 283, "symmetry": "Bg", "area_percent_of_strongest": null, "kinetic_energy_and_motion": "O 67%, Cr 25%"}, {"frequency_cm-1": 296, "symmetry": "Ag", "area_percent_of_strongest": null, "kinetic_energy_and_motion": "O 62%, Cr 34%"}, {"frequency_cm-1": 348, "symmetry": "Ag", "area_percent_of_strongest": null, "kinetic_energy_and_motion": "O 97%"}, {"frequency_cm-1": 356, "symmetry": "Bg", "area_percent_of_strongest": null, "kinetic_energy_and_motion": "O 97%"}, {"frequency_cm-1": 369, "symmetry": "Bg", "area_percent_of_strongest": null, "kinetic_energy_and_motion": "O 55%, Cr 43%"}, {"frequency_cm-1": 374, "symmetry": "Ag", "area_percent_of_strongest": null, "kinetic_energy_and_motion": "O 91%"}, {"frequency_cm-1": 404, "symmetry": "Bg", "area_percent_of_strongest": null, "kinetic_energy_and_motion": "O 95%"}, {"frequency_cm-1": 407, "symmetry": "Ag", "area_percent_of_strongest": null, "kinetic_energy_and_motion": "O 86%"}, {"frequency_cm-1": 432, "symmetry": "Ag", "area_percent_of_strongest": null, "kinetic_energy_and_motion": "O 99%"}, {"frequency_cm-1": 510, "symmetry": "Bg", "area_percent_of_strongest": null, "kinetic_energy_and_motion": "O 95%; stretches Cr–O"}, {"frequency_cm-1": 527, "symmetry": "Bg", "area_percent_of_strongest": null, "kinetic_energy_and_motion": "O 92%; stretches Cr–O"}, {"frequency_cm-1": 530, "symmetry": "Ag", "area_percent_of_strongest": null, "kinetic_energy_and_motion": "O 99%; stretches Cr–O"}, {"frequency_cm-1": 551, "symmetry": "Ag", "area_percent_of_strongest": null, "kinetic_energy_and_motion": "O 94%; stretches Cr–O"}, {"frequency_cm-1": 563, "symmetry": "Bg", "area_percent_of_strongest": null, "kinetic_energy_and_motion": "O 99%; stretches Cr–O"}, {"frequency_cm-1": 672, "symmetry": "Bg", "area_percent_of_strongest": null, "kinetic_energy_and_motion": "O 92%; stretches Cr–O"}, {"frequency_cm-1": 692, "symmetry": "Ag", "area_percent_of_strongest": null, "kinetic_energy_and_motion": "O 100%; stretches Cr–O"}], "optical_modes_by_where_symmetry_allows_them": {"Raman": "13Ag + 14Bg", "infrared": "15Au + 15Bu"}, "mean_electronic_permittivity_in_PBEsol": null}, "ground_state": {"method": "r²SCAN+U", "program": "dft", "energy_above_hull_meV_per_atom": 20, "magnetic_order": "antiferromagnetic"}, "notes_on_the_results": {"notes": ["By the unsettled areas, the line of largest area, at 189 cm⁻¹ and of symmetry Ag, has an efficiency of 1604 × 10⁻⁹ per cm and steradian, and 19% of the area of all the lines. Together, they have 8544 × 10⁻⁹ per cm and steradian.", "The line at 348 cm⁻¹ is 93% as strong as the strongest, so a small error could make them change places.", "In the vibration at 189 cm⁻¹, with the largest move of an atom taken as 0.1 Å, the first-order changes of length include −0.01 to +0.02 Å for Cr–O (1.97 to 2.02 Å long, and changing most at 1.97) and −0.06 to +0.05 Å for Bi–O (2.24 to 2.67 Å long, and changing most at 2.67).", "For the three strongest lines by the unsettled areas, the sites with at least 15% of the kinetic energy are: O3 (43%), Bi (18%) and O2 (17%) in the Ag line at 189 cm⁻¹; O1 (50%) and O3 (46%) in the Ag line at 348 cm⁻¹; O3 (39%), O1 (26%) and O2 (21%) in the Ag line at 407 cm⁻¹. An element's sites are numbered in the structure's order.", "With a least direct gap of only 0.96 eV in PBEsol, the Raman strengths are rough, and in our test a gap of 1.2 eV gave ZnO the wrong strongest line. They grow fast as a gap narrows, so any error in the gap shows in them, and a laser of 2.33 eV that is near the real gap, or above it, gives other strengths, by resonance.", "A separate calculation of its harmonic spectrum, by frozen waves, found no imaginary mode at its own wavevectors.", "The remaining notes are on the crystal's structure and ground state.", "The ground state's band edges weren't searched for again with spin–orbit coupling, so its gap with that may be too wide."]}, "run_times": {"this_property": ["r²SCAN+U finite-difference Γ-point phonons with their ground state (40 atoms, 32 k-points, spin-polarised): 15 min on 16 vCPUs (AMD EPYC).", "PBEsol single point, 2 runs (40 atoms, spin-polarised): 8 s (24 k-points) and 29 s (80 k-points) on 16 vCPUs (Intel Xeon).", "PBEsol DFPT Raman tensors and χ⁽²⁾ with their ground state (40 atoms, 36 k-points, 288-point k-mesh for the field's response in a reduced basis, spin-polarised): 3.1 h on 32 vCPUs (Intel Xeon).", "PBEsol single point with band energies, 2 runs (40 atoms, 80 k-points, spin-polarised): 17 s (bands at 37 k-points) and 52 s (bands at 112 k-points) on 16 vCPUs (AMD EPYC).", "Together these used 103 vCPU-hours."]}}